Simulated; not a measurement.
{"formula": "SrZr4(AsO4)6", "space_group": "R-3", "property": "point defect", "of": {"defect": "Nd on Sr's site"}, "method": {"name": "HSE06 supercell at one k-point, with the atoms held where r²SCAN left them after a search in PBEsol, and corrected for its size, with the 4f electrons of Nd held in the core, as many as Nd³⁺ has", "program": "VASP 6.6.1, with our DFT code for the band gap and the permittivities, and pydefect 0.10.1 for the correction", "known_error": "This sort of defect wasn't checked systematically, but donors' levels deeper than 0.1 eV were 0.3 eV from measured ones on average, and anion vacancies' 0.5 eV; any level at which the 4f shell of Nd gains or loses an electron is missing, and so is any charge that needs one."}, "notes": ["Charges from +1 to −1 were calculated, in a supercell of 105 atoms whose images lie 9.6 Å apart. There, at one mean-value k-point, away from Γ, VASP relaxed twelve defect structures with PBEsol, and then, with r²SCAN, the best at each charge that the defect held. A relaxation stops, often at its first step in the second functional, once it is predicted to gain under 4 meV more in the first or 8 meV in the second, and that gain is counted. One that runs out of steps may have up to 50 meV left. The size correction (after Kumagai and Oba) uses a static permittivity of 9.4 to 12.5 by axis.", "The 4f electrons of Nd are held in the core, so any band edge, level or trapping that they would bring is left out.", "This Nd has its usual valence at a charge of +1, so at −1 the last electrons may be trapped on the host's atoms beside it. Only the nearest neighbours are listed, so longer bonds may be left out.", "The remaining notes are on the crystal's structure and ground state.", "The gap in r²SCAN is typically 20 to 30% too narrow, by our tests."], "caution": "Some of these results are doubtful; see the notes after them.", "values": {"host_band_gap_eV": 6.4, "stable_charges": [1, -1], "transition_levels": [{"charges": "+1/-1", "above_valence_band_eV": 4.05, "below_conduction_band_eV": 2.36}]}, "structure": {"cell": {"a": 8.992, "c": 24.056}, "sites": [["Sr", "3a", 0, 0, 0], ["Zr", "6c", 0, 0, 0.1469], ["Zr", "6c", 0, 0, 0.3561], ["As", "18f", 0.0073, 0.287, 0.7477], ["O", "18f", 0.0131, 0.1811, 0.0862], ["O", "18f", 0.0019, 0.8111, 0.192], ["O", "18f", 0.0727, 0.2191, 0.4016], ["O", "18f", 0.0805, 0.216, 0.696]], "relaxed_in": "r²SCAN", "starting_structure": "a calculated one from the Materials Project"}, "ground_state": {"method": "r²SCAN", "program": "our DFT code", "energy_above_hull_meV_per_atom": 0, "magnetic_order": "none"}, "notes_on_the_results": {"notes": ["VASP then ran HSE06 on three of the defect's structures and on the perfect cell, with the atoms held. Those are the states that were stable in r²SCAN or might become so, and the hybrid hasn't tested any other charge. The valence-band top is the perfect cell's highest level, moved by r²SCAN's step from its k-point to the true top, and the gap of 6.4 eV is HSE06's by our DFT code.", "As the Fermi level rises through the gap, the defect's charge goes from +1 to −1. (+1/−1) lies 4.05 eV above the valence-band top and 2.36 eV below the conduction-band bottom. It takes more than one electron at once (negative U), and there the charge 0 lies 0.69 eV higher.", "Counting from the valence-band top, the study from r²SCAN's energies, in the same gap, has (+1/−1) at 3.98 eV.", "At a charge of +1, it has 8 O at 2.39 to 2.88 Å, where Sr had 6 O at 2.60 Å, and lies 0.5 Å off the site. At a charge of −1, it has 5 O at 2.20 to 2.58 Å, where Sr had 6 O at 2.60 Å (of which 2 O are now 2.85 to 3.21 Å away), and lies 1.0 Å off the site, and 2 O atoms have moved 0.7 to 0.9 Å off their sites.", "HSE06 often makes so wide a gap too narrow, by a few tenths of an eV or, in the widest, by over 2 eV, so levels may lie further from one edge or both than is given, and one just inside the true gap may be missed."]}, "run_times": {"this_property": ["Our DFT code, r²SCAN single point (35 atoms, 16 k-points): 10 s on 4 vCPUs (AMD EPYC).", "Our DFT code, HSE06 single point with band energies (35 atoms, 16 k-points, bands at 2 k-points): 2.6 min on 16 vCPUs (AMD EPYC).", "Our DFT code, r²SCAN single point with band energies (35 atoms, 50 k-points, bands at 4 k-points): 12 s on 16 vCPUs (AMD EPYC).", "Our DFT code, r²SCAN DFPT Γ-point phonons, permittivity and Born charges with their ground state (35 atoms, 16 k-points, further k-points of its own for the field's response): 83 s on 16 vCPUs (AMD EPYC).", "pydefect, finite-size charge corrections, 12 runs: 2 to 3 s each on 4 vCPUs, summing to 33 s.", "Its runs, timed or not, include those on the perfect crystal, and the semilocal search for the defect's structures."]}}